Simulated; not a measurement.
{"formula": "Pb2(BO3)Br", "space_group": "P321", "property": "spin–orbit splittings at the band edges", "method": {"name": "r²SCAN with spin–orbit coupling", "program": "dft", "known_error": "In our tests on 11 semiconductors with no atom heavier than tellurium, r²SCAN's split-off energies were typically 5% under the measured ones (in Carrier and Wei, arXiv:cond-mat/0403409), while its gaps are usually too narrow, and its spin splittings have had only one test against measurement (Sakano et al., arXiv:1205.3005)."}, "notes": ["The bands, and so the gap, were made self-consistent with spin–orbit coupling, with no atom moved.", "Coordinates of k are in the reciprocal axes of the conventional cell.", "The remaining notes are on the crystal's structure and ground state.", "The gap in r²SCAN is typically 20 to 30% too narrow, by our tests.", "With spin–orbit coupling a gap in r²SCAN is usually too narrow, so it needn't be nearer the real one than the gap without."], "values": {"r²SCAN_gap_without_the_coupling_eV": 3.7, "r²SCAN_gap_with_the_coupling_eV": 3.33, "valence_top_at": "near k = (0.4, 0, 0.29)", "conduction_bottom_at": "near k = (0.46, 0, 0.08)", "valence_spin_splitting_meV": 69, "conduction_spin_splitting_meV": 130, "conduction_spin_splitting_coefficient_α_eV_Å": 0.75}, "measured": ["Measured: band gap 3.33 eV (UV absorption edge)."], "structure": {"cell": {"a": 4.99, "c": 6.79}, "sites": [["Pb", "2d", "1/3", "2/3", 0.21], ["B", "1a", 0, 0, 0], ["O", "3e", 0.7238, 0, 0], ["Br", "1b", 0, 0, 0.5]], "relaxed_in": "r²SCAN", "starting_structure": "a calculated one from the Open Quantum Materials Database"}, "ground_state": {"method": "r²SCAN", "program": "dft", "energy_above_hull_meV_per_atom": 0, "magnetic_order": "none"}, "notes_on_the_results": {"notes": ["Without the coupling, neither edge is a threefold level that lies clear of the other bands, so no split-off energy is given.", "Spins at the valence edge: the band's two branches lie 69 meV apart. The edge is a valley away from the k-points at which time reversal makes them meet, so it has no Rashba coefficient. Of such points the band comes nearest to the edge at L, 107 meV lower, near which its branches part by 2αk, with α of 0.29 eV Å roughly along [1 0 3] and next to nothing across it.", "Spins at the conduction edge: the band's two branches lie 129 meV apart. The edge lies 0.090 Å⁻¹ from M, where time reversal makes them meet, and 34 meV lower than the band there. Near M they part by 2αk, with a linear coefficient α of 0.75 eV Å roughly along [2 1 −2], 0.32 roughly along [2 1 1], and 0.16 at right angles to both. The spins point towards the point or away from it, in a radial pattern, one way where k lies along [2 1 −3] and the other way where it lies across that. Their component along any one axis makes up at most 85% of their squared length, with each direction of k weighted by its splitting squared. The points that are equivalent to it, or nearly, have other axes, and over them all the share is 80%."]}, "run_times": {"this_property": ["r²SCAN+SOC single point with band energies (7 atoms, 100 k-points, with a search for the band edges): 29 s on 16 vCPUs (AMD EPYC)."]}}